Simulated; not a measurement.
{"formula": "Ca3In2Ge3O12", "space_group": "Ia-3d", "property": "elastic stiffness", "method": {"name": "r²SCAN, from the stresses under strains of about 1% with the atoms relaxed, at 0 K", "program": "dft", "known_error": "In our tests of r²SCAN on semiconductors and insulators without moments, the bulk modulus was typically 6% from the measured one (167 crystals), and the shear modulus 4%, mostly too high (57)."}, "notes": ["The constants are the independent ones, in Voigt's notation.", "The first three moduli are a polycrystal's, as Hill's means of Reuss's and Voigt's bounds, and they give the sound speeds and the Debye temperature. The hydrostatic bulk modulus is a single crystal's, in the limit of zero pressure. The minimum conductivity is Cahill's estimate of what vibrations alone would carry in the same solid fully disordered, at high temperature, and isn't the crystal's.", "An elastically stable crystal can still have unstable vibrations.", "The remaining notes are on the crystal's structure and ground state.", "The gap in r²SCAN is typically 20 to 30% too narrow, by our tests."], "values": {"bulk_modulus_GPa": 130, "shear_modulus_GPa": 62.3, "young_modulus_GPa": 161, "poisson_ratio": 0.29, "elastically_stable": true, "elastic_constants_GPa": {"C11": 224, "C12": 82.9, "C44": 57.3}, "density_g_per_cm3": 5.04, "hydrostatic_bulk_modulus_GPa": 130, "bulk_modulus_bounds_GPa": [130, 130], "shear_modulus_bounds_GPa": [62.0, 62.6], "universal_anisotropy_index": 0.05, "bulk_over_shear_modulus": 2.09, "young_moduli_along_x_y_z_GPa": [179, 179, 179], "linear_compressibilities_along_x_y_z_per_TPa": [2.56, 2.56, 2.56], "longitudinal_sound_speed_km_per_s": 6.5, "transverse_sound_speed_km_per_s": 3.51, "mean_sound_speed_km_per_s": 3.92, "debye_temperature_K": 503, "minimum_lattice_thermal_conductivity_W_per_m_K": 1.4}, "structure": {"cell": {"a": 12.602}, "sites": [["Ca", "24c", 0.125, 0, 0.25], ["In", "16a", 0, 0, 0], ["Ge", "24d", 0.375, 0, 0.25], ["O", "96h", 0.0349, 0.0552, 0.6578]], "relaxed_in": "r²SCAN", "starting_structure": "a calculated one from the Materials Project"}, "ground_state": {"method": "r²SCAN", "program": "dft", "energy_above_hull_meV_per_atom": 0, "magnetic_order": "none"}, "run_times": {"this_property": ["r²SCAN relaxation in a fixed cell for the elastic constants, 3 runs (80 atoms, 3×3×3 k-mesh): from 9 s (1 step) to 44 s (5 steps) on 16 vCPUs (AMD EPYC), summing to 85 s."]}}